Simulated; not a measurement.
{"formula": "MgGaAlTe2Se2", "space_group": "C2", "property": "lattice thermal conductivity", "of": {"temperature_K": 300}, "method": {"name": "the phonons' Boltzmann equation with three-phonon, four-phonon and isotope scattering, and wave-like tunnelling between branches, on forces from r²SCAN+rVV10", "program": "The DFT code, phono3py 4.13 and FourPhonon 1.3, with our own scripts for the force constants", "known_error": "In our test of r²SCAN near 300 K on 44 crystals that are bonded in three dimensions, it lay typically 13% above single crystals' measured values and 50% above polycrystals', and one in ten was off by a factor of 2."}, "notes": ["Ga and Al are ordered here on sites with like surroundings, over which a real sample may mix them at random. The conductivity is the ordered model's. Scattering by disorder is left out, so the disordered alloy's may be several times lower, above all where it mixes unlike masses.", "The conductivity is a mean over directions, for the perfect lattice as it is at 0 K, whether or not that survives to this temperature.", "The force constants were fitted to the forces in 206 randomly displaced supercells, with Born charges found by perturbation theory with r²SCAN.", "The strongest bonds set the cubic forces' share, which says little of a loosely held atom.", "The carriers' medians are weighted by the heat that each mode carries, and that of the free path needn't be the product of the other two. These medians follow whichever modes still carry the heat, so more scattering can raise them.", "Branches are counted from the lowest at each wavevector.", "The phonons' mesh has 1,638 wavevectors, and a listed mode's share of the heat is that of all its equivalent wavevectors together. The modes nearest Γ also stand for the longer waves that the mesh misses, so their shares, and those of the lowest frequencies, depend on the mesh.", "Tunnelling between branches is in the conductivity, and is left out of the shares of the heat and of the medians.", "The grains' walls are taken to scatter every phonon. The values by axis within one grain include tunnelling.", "Wavevectors q are in the reciprocal axes of the conventional cell.", "The values leave out spin–orbit coupling.", "The remaining notes are on the crystal's structure and ground state.", "The gap in r²SCAN+rVV10 is typically 20 to 30% too narrow, by our tests.", "With spin–orbit coupling a gap in r²SCAN+rVV10 is usually too narrow, so it needn't be nearer the real one than the gap without."], "values": {"conductivity_W_per_m_K": 5.6, "conductivity_by_axis_W_per_m_K": {"a": 5.2, "b": 6.1, "c": 5.2}, "principal_conductivities_W_per_m_K": [5.2, 5.4, 6.1], "isotopically_pure_conductivity_W_per_m_K": 5.7, "conductivity_in_100_nm_grains_W_per_m_K": 3.0, "conductivity_by_axis_within_one_100_nm_grain_W_per_m_K": {"a": 2.9, "b": 3.3, "c": 2.8}, "frequency_below_which_heat_is_carried_in_100_nm_grains_cm-1": {"50%": 45, "90%": 92}, "percent_of_heat_by_the_lowest_three_branches_in_100_nm_grains": 71, "lattice_thermal_diffusivity_mm2_per_s": 4.1, "isochoric_heat_capacity_MJ_per_m3_K": 1.35, "heat_carriers": {"median_free_path_nm": 86, "median_speed_km_per_s": 1.9, "median_lifetime_ps": 39, "percent_of_heat_capacity_that_carries_half_the_heat": 1.3}, "frequency_below_which_heat_is_carried_cm-1": {"50%": 36, "90%": 79}, "percent_of_heat_by_frequency_cm-1": {"0 to 10": 2, "10 to 20": 18, "20 to 30": 20, "30 to 40": 18, "40 to 50": 16, "50 to 60": 7, "60 to 70": 5, "70 to 80": 4, "80 to 90": 3, "90 to 100": 2, "over 100": 4}, "percent_of_heat_by_branch": {"1": 32, "2": 29, "3": 22, "4": 4, "5": 2, "6": 2, "7 to 21": 9}, "modes_that_carry_the_most_heat": [{"branch": 3, "at": "q = (0, 1/7, 0)", "equivalent_wavevectors": 2, "frequency_cm-1": 14, "speed_km_per_s": 3.2, "lifetime_ps": 200, "percent_of_heat": 1.5}, {"branch": 1, "at": "q = (0, 1/7, 1/13)", "equivalent_wavevectors": 4, "frequency_cm-1": 12, "speed_km_per_s": 2.0, "lifetime_ps": 240, "percent_of_heat": 1.4}, {"branch": 3, "at": "q = (0, 0, 1/13)", "equivalent_wavevectors": 2, "frequency_cm-1": 20, "speed_km_per_s": 3.3, "lifetime_ps": 130, "percent_of_heat": 1.3}, {"branch": 1, "at": "q = (0, 1/7, 0)", "equivalent_wavevectors": 2, "frequency_cm-1": 9, "speed_km_per_s": 2.5, "lifetime_ps": 290, "percent_of_heat": 1.3}, {"branch": 3, "at": "q = (1/9, 1/7, −1/13)", "equivalent_wavevectors": 4, "frequency_cm-1": 26, "speed_km_per_s": 3.9, "lifetime_ps": 59, "percent_of_heat": 1.2}, {"branch": 2, "at": "q = (0, 1/7, 0)", "equivalent_wavevectors": 2, "frequency_cm-1": 12, "speed_km_per_s": 2.5, "lifetime_ps": 280, "percent_of_heat": 1.2}, {"branch": 3, "at": "q = (0, 1/7, 1/13)", "equivalent_wavevectors": 4, "frequency_cm-1": 30, "speed_km_per_s": 3.8, "lifetime_ps": 55, "percent_of_heat": 1.2}, {"branch": 3, "at": "q = (1/9, 0, −1/13)", "equivalent_wavevectors": 2, "frequency_cm-1": 19, "speed_km_per_s": 3.8, "lifetime_ps": 100, "percent_of_heat": 1.2}], "heat_capacity_weighted_anharmonic_linewidth_percent_of_frequency": 0.84, "cubic_forces_at_classical_thermal_displacements_percent_of_harmonic": 18, "four_phonon_percent_of_heat_carrying_phonons_scattering": 8, "tunnelling_percent_of_conductivity": 1}, "structure": {"cell": {"a": 8.348, "b": 11.104, "c": 5.912, "beta": 133.16}, "sites": [["Mg", "2a", 0, 0, 0], ["Ga", "2a", 0, 0.4888, 0], ["Al", "2b", 0, 0.7265, 0.5], ["Te", "4c", 0.2255, 0.3485, 0.4847], ["Se", "4c", 0.2275, 0.6212, 0.9876]], "relaxed_in": "r²SCAN+rVV10", "starting_structure": "a calculated one from the Open Quantum Materials Database"}, "ground_state": {"method": "r²SCAN+rVV10", "program": "dft", "energy_above_hull_meV_per_atom": 45, "magnetic_order": "none"}, "notes_on_the_results": {"notes": ["The direction of the lowest principal value lies 20° from c.", "The conductivity would be 9% higher without four-phonon scattering, and 1% lower in the relaxation-time approximation.", "Our own correction for the longest sound waves, which phono3py's mesh samples poorly, gives 10% of the conductivity.", "By the fitted force constants, the lowest optical mode at Γ is 61 cm⁻¹, with 63% of its kinetic energy on Te, 20% on Se and 10% on Ga; and the lowest mode of the waves that double the cell, at q = (1/2, 1/2, 0), is 37 cm⁻¹, with 43% of its kinetic energy on Te, 34% on Se and 13% on Ga. Under 40 cm⁻¹ the fit can be off by tens of cm⁻¹, and can hide a weak instability. A mode can be low because its atoms are heavy, so these shares needn't show which atom is held most loosely.", "A separate calculation of its harmonic spectrum, by frozen waves, found no imaginary mode at its own wavevectors."]}, "run_times": {"this_property": ["Drawing of randomly displaced supercells: 2 s on 4 vCPUs (AMD EPYC).", "r²SCAN+rVV10 single point, 148 runs: from 6 s (35 atoms, 9 k-points) to 31 s (35 atoms, 12 k-points) on 16 vCPUs, summing to 35 min.", "r²SCAN+rVV10 single point, 62 runs: from 22 s (21 atoms, 9 k-points) to 41 s (28 atoms, 2×2×2 k-mesh) on 4 vCPUs (Intel Xeon), summing to 33 min.", "r²SCAN DFPT permittivity and Born charges with their ground state (7 atoms, 75 k-points, further k-points of its own for the field's response): 53 s on 16 vCPUs (Intel Xeon).", "phono3py and FourPhonon, phonon Boltzmann transport with three-phonon scattering and randomly sampled four-phonon processes, after a fit of force constants to given forces (7 atoms, 1,638 three-phonon q-points): 5.5 min on 16 vCPUs (AMD EPYC).", "Together these used 13 vCPU-hours."]}}